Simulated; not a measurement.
{"series": "HfO2 with 2n Al on cation sites and n anion vacancies, in a cell of 32 formula units, as a (111) film at +2% strain", "what_changes": "the number n", "about": "These values are gathered from the members' own records, and the series may have further members that aren't given here. A pair of members is compared in the methods that have both. The methods disagree on it if two put it in opposite orders, each by more than any stated margin, and it's otherwise too close to tell if one is within that margin. Signs are counted likewise. A percentage is null where the mean size is within the margin. Agreement between methods doesn't show that they're right.", "quantities": [{"quantity": "the monoclinic (P2₁/c) phase's energy over that of the polar phase in the film's named orientation, in meV per formula unit"}, {"quantity": "the best-oriented polar phase's energy over that of the polar phase in the film's named orientation, in meV per formula unit"}, {"quantity": "the polar phase's gap, in eV", "methods_and_checks": ["DFT, from structures that the learned potential PET-MAD proposed. Each semilocal functional has its own relaxations, and any other method is a single point on those of r²SCAN+rVV10. A film is a bulk cell, strained from its own composition's stress-free polar phase. The gap counts a defect's level. The nearest checks against measurements follow. The HSE06 gap, against a film of Hf0.5Zr0.5O2: 6% too high on 1 value (mark 10%). This met our marks."], "agreement": {"margin": 0.03, "all methods": {"on_each_pair's_order": {"agree": 1, "disagree": 0}}}}, {"quantity": "the barrier to uniform reversal by the tetragonal structure, in meV per formula unit"}, {"quantity": "the barrier to uniform reversal across the cation planes, in meV per formula unit"}, {"quantity": "the barrier on the lowest free path found, in meV per formula unit"}, {"quantity": "the polarisation that reverses by the tetragonal structure, in μC/cm²", "methods_and_checks": ["DFT, from structures that the learned potential PET-MAD proposed. Each semilocal functional has its own relaxations, and any other method is a single point on those of r²SCAN+rVV10. A film is a bulk cell, strained from its own composition's stress-free polar phase. The nearest checks against measurements follow, for r²SCAN+rVV10. The polarisation by the tetragonal route, against spontaneous ones inferred from Y-doped HfO2 films: 12% off on 3 values (mark 20%). This met our marks. That polarisation, against √3 times the remanent one of (111) HfO2 films with Ce, Y or Zr: 2.1 times as large on 5 values (mark 20%); the changes are 46% off; 2 of 2 go the right way. This missed our marks. A remanent value counts only the part of a film that is polar and switches."]}, {"quantity": "the polarisation that reverses across the cation planes, in μC/cm²", "methods_and_checks": ["DFT, from structures that the learned potential PET-MAD proposed. Each semilocal functional has its own relaxations, and any other method is a single point on those of r²SCAN+rVV10. A film is a bulk cell, strained from its own composition's stress-free polar phase. The nearest checks against measurements follow, for r²SCAN+rVV10. The polarisation by the tetragonal route, against spontaneous ones inferred from Y-doped HfO2 films: 12% off on 3 values (mark 20%). This met our marks. That polarisation, against √3 times the remanent one of (111) HfO2 films with Ce, Y or Zr: 2.1 times as large on 5 values (mark 20%); the changes are 46% off; 2 of 2 go the right way. This missed our marks. A remanent value counts only the part of a film that is polar and switches."]}]}